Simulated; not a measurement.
{"formula": "O", "space_group": "Fmmm", "property": "magnetic ordering temperature, exchange couplings and magnons", "method": {"name": "r²SCAN linear response, with a classical Monte Carlo", "program": "The DFT code and UppASD 6.0.2", "known_error": "Our tests had too few crystals with such spins to give its error."}, "notes": ["These values belong to the calculated collinear order, which may well not be the real one, and another order would have others.", "The spins are turned slightly, with all the electrons free to relax, and the energy is mapped on E = −Σ J e·e over pairs of unit vectors, so a positive J favours parallel spins.", "The response is on a k-mesh of 378 points, with 52 empty bands and a smearing of 0.05 eV.", "The Curie–Weiss temperature is much rougher than an ordering temperature, and can have the wrong sign where couplings compete.", "With the same couplings, quantum spins S would have mean-field and Curie–Weiss temperatures (S + 1)/S times as large as these classical ones.", "The remaining notes are on the crystal's structure and ground state.", "Where the moments lie on non-metals, the gap in r²SCAN+rVV10 can be far narrower than a hybrid functional's.", "r²SCAN+rVV10 can choose the wrong magnetic order, or give one to a crystal that really has none."], "caution": "Some of these results are doubtful; see the notes after them.", "structure": {"cell": {"a": 3.349, "b": 4.435, "c": 7.37}, "sites": [["O", "8i", 0, 0, 0.0818]], "relaxed_in": "r²SCAN+rVV10", "starting_structure": "a calculated one from the Materials Project"}, "values": {"neel_temperature_K": null}, "ground_state": {"method": "r²SCAN+rVV10", "program": "dft", "energy_above_hull_meV_per_atom": 0, "magnetic_order": "antiferromagnetic"}, "notes_on_the_results": {"notes": ["None of the figures below is given as a value, since its spins lie on molecules or small clusters, whose atoms turn together, and the model takes each atom for a spin of its own.", "In this calculation it is an insulator. Its spins are O 0.92 μB, with what they induce around them.", "The chief couplings in meV, each with the first atom's number of such neighbours and how their spins lie: O–O +820.7 (1 at 1.21 Å, parallel), +0.9 (4 at 2.78 Å, opposed), +0.16 (2 at 2.99 Å, opposed), −19.6 (4 at 3.03 Å, opposed), +0.02 (2 at 3.33 Å, parallel), −2.2 (2 at 3.35 Å, parallel).", "All of one atom's couplings add up to: O +891 meV. In such a sum each counts as positive where it favours this order. The model fades them out between 7 and 14 Å, and each sum is of the faded ones, though the chief couplings are given whole. In the model, parallel spins lie 74 meV per spin above this order, with the structure held.", "This order isn't quite stable in the model, but cooling it in UppASD finds nothing that is lower by a thousandth of its energy.", "In a classical Monte Carlo (UppASD) it orders at 254 K, against 3450 K in mean field. In one direction its order has next to no stiffness, since its layers or chains are hardly coupled or since couplings cancel, and a lone layer or chain of such spins never quite orders. So the Monte Carlo's figure is only an estimate: the temperature at which the order spreads across the finite sample that was simulated, or across one of its layers. Whether and where the real crystal orders would depend on its anisotropy and on quantum fluctuations, which are left out. The Curie–Weiss temperature is +2870 K for these classical spins.", "Magnons, by UppASD's linear spin-wave theory without anisotropy: their band is 3710 meV wide, and long waves travel at 57 km/s in the fastest direction. The long waves' speed in the slowest direction couldn't be settled. The highest magnons lie above this calculation's gap of about 2.55 eV, though the theory assumes that they lie far below the electrons' own excitations. So their bandwidth may be far too high.", "The remaining notes are on the crystal's structure and ground state.", "The crystal's relaxation began in space group C2/m with 2 atoms in the primitive cell, and ended within 0.03 Å of the higher symmetry of space group Fmmm."]}, "run_times": {"this_property": ["r²SCAN single point (4 atoms, 288 k-points, spin-polarised, light settings): 10 s on 4 vCPUs (Intel Xeon).", "r²SCAN single point with exchange couplings (4 atoms, 378 k-points, spin-polarised): 7.3 min on 4 vCPUs (Intel Xeon).", "UppASD, classical Heisenberg Monte Carlo temperature scan with the model's ground state and spin waves (4 spins and 1,700 couplings per cell, supercells of some thousands of spins): 43 s on 16 vCPUs (AMD EPYC).", "Together these used 41 vCPU-minutes."]}}